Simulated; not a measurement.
{"formula": "K3OBr", "space_group": "Pm-3m", "property": "Bader charges", "method": {"name": "r²SCAN+rVV10, with Bader's analysis of the density", "program": "our DFT code", "known_error": "In our tests on over 100 crystals, our DFT code's and VASP's mean charges of an element differed by 0.01 e in the median, and by about 0.3 e at most, in perchlorates, where our DFT code's match a calculation with all the electrons."}, "notes": ["A Bader charge is not an oxidation state: in a salt it's usually smaller, and in an alloy it also counts how the atoms share the space.", "Our own script averages the atoms' charges, and gives any maximum of the density on a bond between two like atoms of a non-metal or metalloid to those atoms.", "The remaining notes are on the crystal's structure and ground state.", "The gap in r²SCAN+rVV10 is typically 20 to 30% too narrow, by our tests."], "values": {"mean_charges_e": {"K": 0.79, "O": -1.52, "Br": -0.86}, "mean_basin_volumes_Å3": {"K": 22.3, "O": 20.8, "Br": 49.0}}, "structure": {"cell": {"a": 5.149}, "sites": [["K", "3c", 0, 0.5, 0.5], ["O", "1b", 0.5, 0.5, 0.5], ["Br", "1a", 0, 0, 0]], "relaxed_in": "r²SCAN+rVV10", "starting_structure": "a calculated one from the Materials Project"}, "ground_state": {"method": "r²SCAN+rVV10", "program": "our DFT code", "energy_above_hull_meV_per_atom": 3, "magnetic_order": "none"}, "run_times": {"this_property": ["Our DFT code, r²SCAN+rVV10 single point with Bader charges (5 atoms, 7×7×7 k-mesh): 6 s on 4 vCPUs (AMD EPYC)."]}}